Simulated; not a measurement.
{"formula": "TaMn4Ni15", "space_group": "P4/mmm", "property": "orbital make-up of the electronic states", "method": {"name": "r²SCAN, with Löwdin's projections of the states", "program": "our DFT code", "known_error": "In our tests on 61 crystals, our DFT code and VASP agreed within 0.05 eV on a centre and 1 point on a share nine times in ten, but another choice of orbitals often changes a share by 10 to 60% of itself, and typically moves a centre by 0.1 eV, or by 0.3 for an early metal's d and 0.7 for a metal's p."}, "notes": ["Our DFT code projects the states on free atoms' orbitals, made orthogonal by Löwdin's method, and our own script averages over energy, so counts and shares are approximate.", "A shell's centre is the mean energy of the middle 80% of its filled states, over all its element's atoms, and its marks are the means around their 10% and 90% points. Its count includes its share of the bonds, so a formally empty shell has one too.", "Energies are from the Fermi level, and states are counted down to −12 eV, or −17 for Ta 5d. A shell may have gaps between its marks, so its centre is a mean and needn't be a level. Weight in a distant band can pull a mark far out, and the centre too.", "Densities of states are of both spins, and are converged to about 5%, except beside narrow peaks and in dips. Those at the Fermi level are averaged over about 0.1 eV, so beside a steep edge they take in its tail.", "The rest of the states lies in shells that aren't named, such as most elements' outer s, or in no orbital, as between the atoms. Most metals' empty p shells aren't projected on, so their neighbours' counts and shares take in part of that weight.", "These states are calculated without spin–orbit coupling, which would split Ta 5d.", "The remaining notes are on the crystal's structure and ground state.", "r²SCAN can give a metal moments that are too large, or that the real one lacks, and can choose the wrong order."], "caution": "The crystal's structure or ground state is in some doubt; see the notes after the results.", "values": {"filled_shells": {"Ta 5d": {"electrons_per_atom": 4.1, "centre_eV": -3.73, "lower_mark_eV": -5.5, "upper_mark_eV": -1.3}, "Mn 3d": {"electrons_per_atom": 5.7, "centre_eV": -2.61, "lower_mark_eV": -4.6, "upper_mark_eV": -0.8}, "Ni 3d": {"electrons_per_atom": 8.8, "centre_eV": -2.19, "lower_mark_eV": -4.1, "upper_mark_eV": -0.8}}, "states_at_the_fermi_level_per_eV_per_atom": 0.46, "mean_states_per_eV_per_atom_in_ranges_from_the_fermi_level": {"−1.5 to 0 eV": 1.73, "−0.3 to 0 eV": 0.44, "0 to 0.3 eV": 0.54, "0 to 1.5 eV": 0.51}, "shares_at_the_fermi_level_percent": {"Ni 3d": 76, "Mn 3d": 6, "Ta 5d": 3, "the rest": 14}, "states_at_the_fermi_level_per_eV_per_atom_of_its_element": {"Ta 5d": 0.31, "Mn 3d": 0.14, "Ni 3d": 0.47}}, "structure": {"cell": {"a": 3.575, "c": 17.777}, "sites": [["Ta", "1a", 0, 0, 0], ["Mn", "2g", 0, 0, 0.2049], ["Mn", "2g", 0, 0, 0.4013], ["Ni", "1c", 0.5, 0.5, 0], ["Ni", "2e", 0, 0.5, 0.5], ["Ni", "2h", 0.5, 0.5, 0.2016], ["Ni", "2h", 0.5, 0.5, 0.4009], ["Ni", "4i", 0, 0.5, 0.1025], ["Ni", "4i", 0, 0.5, 0.3023]], "relaxed_in": "r²SCAN", "starting_structure": "a calculated one from the Alexandria database"}, "ground_state": {"method": "r²SCAN", "program": "our DFT code", "energy_above_hull_meV_per_atom": 6, "magnetic_order": "ferromagnetic", "kind_of_order_is_decided_in_this_method": false}, "notes_on_the_results": {"notes": ["Within 1.5 eV of the Fermi level the density of states, per eV and atom and averaged over about 0.1 eV, is highest (2.63) at −1.30 eV. Within 1.5 eV of the Fermi level it is lowest (0.40) at +0.75 eV.", "The remaining notes are on the crystal's structure and ground state.", "The magnetic order is undecided, since the lowest states are too close to rank with confidence."]}, "run_times": {"this_property": ["Our DFT code, r²SCAN single point with density of states (20 atoms, 300 k-points, 1,296-point k-mesh for the density of states, spin-polarised): 1.7 min on 16 vCPUs (AMD EPYC)."]}}